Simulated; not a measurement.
{"step": "Si(CH3)2(OC(CF3)(CHC(CF3)(O)))* → Si(CH3)(OC(CF3)(CHC(CF3)(O)))* + CH3*", "face": "Ru(0001)", "about": "Part of a network of reactions for the thermal atomic layer deposition of Ru on itself. The slab was cut from the crystal at rev-vdW-DF2's lattice (a = 2.711, c = 4.276 Å), and is 6.4 Å thick, with its lowest 50% of atoms held. In rev-vdW-DF2's tests of this slab with Cl, CO and an adatom, a finer k-mesh than the energies' moved an energy of adsorption by up to 0.01 eV (0.5%), a wider cell (where the site was the same) by 0.01 eV (0.6%), and more held layers by 0.07 eV (3.3%), where the percentages are of those energies' mean size.", "method": "Plane-wave PAW DFT in our DFT code. rev-vdW-DF2 made the structures and vibrations, from starts that learned potentials proposed, and r²SCAN+rVV10, optB88-vdW and RPBE are single points on those structures. optB88-vdW is close kin to rev-vdW-DF2, so their agreement shows little, and RPBE has no dispersion, so it binds large fragments too weakly. A star marks what is adsorbed. Each fragment is alone in its cell on a clean face, where a film that grows is crowded and rough. Energies are electronic, with no zero-point energy unless they say so. The slab is Ru100, with its lowest 50 atoms held, in a cell of 1.59 nm² by 25 Å, with a dipole correction. Its k-mesh is 2×2 shifted for structures and 3×3 shifted for energies, which are extrapolated from a Gaussian smearing of 0.2 eV. Each energy had a search for lower electronic states. rev-vdW-DF2's also tested for a magnet, and the other methods have spin only where it found one. Wavenumbers are with the slab held still, so by the reduced mass the stretch of a bond to one of its atoms is too low, by up to about half where that atom is much the lighter. Reactants and products are each at their lowest found, and apart, from runs that aren't among those timed here. Atoms count as bonded within 1.22 times the sum of their covalent radii plus 0.1 Å, and hollows of different stacking aren't told apart.", "search": "The learned potential PET-MAD began 18 scans and 40 guesses with the bonds half made, and refined the lowest, which it also tried at 24 other places. Another learned potential climbed from 32 copies of the lowest tops. DFT tried 4 of the lowest paths, and a lower one may exist. Moves between sites and conformers are taken to be faster than the step. One calculator jumped between all these structures, which is the likely cause of any warning on its trajectory's energy.", "known_errors": ["Against 15 barriers of small molecules on Ru, Rh, Ir and NiAl, derived from measurements (three are those of functionals that match molecular beams, one of them RPBE), the mean absolute error was 0.41 eV (46% of the mean size) in rev-vdW-DF2, 0.50 (55%) in r²SCAN+rVV10, 0.35 (39%) in optB88-vdW and 0.16 (18%) in RPBE. On average rev-vdW-DF2 put the 7 from the gas 0.56 eV (77%) too low, the 5 splittings on the surface 0.29 eV (31%) too low and the 3 recombinations 0.28 eV (22%) too high. In rev-vdW-DF2, 29 differences between them of over 0.2 eV (0.87 on average) were 58% off, and 86% had the right sign. So rev-vdW-DF2 missed our pass mark (0.2 eV and 25%, with differences under 50% off and 85% right in sign). RPBE met it. Trends between faces are barely tested. No measured case had a halogen, a precursor or a large ligand, or was on Mo or a silicide.", "A random 162 steps were searched again on PET-MAD alone, about three times as hard and from another seed. In rev-vdW-DF2 its top was over 0.1 eV lower (about 14% of a typical barrier) in 24, and that much higher in 11. Only 10 of the lower ones were converged saddles that lead to the products, and those were at most 0.5 eV lower.", "As a test of the program alone, VASP made r²SCAN+rVV10 single points on the same structures for 1099 steps of smaller fragments without spin. Its barriers differed from our DFT code's by a mean 0.004 eV (0.6% of their mean size), and by at most 0.03."], "outcome": "The top is a saddle that was converged on DFT's forces, with a negative curvature along its mode. DFT relaxations from its two sides gave the structures before and after it. Those could stop at 0.05 eV/Å, so either may be a shelf and no true minimum.", "top_above_the_reactants_eV": {"rev-vdW-DF2": 0.27, "r²SCAN+rVV10": 0.24, "optB88-vdW": 0.35, "RPBE": 0.3, "range": "0.11 eV, 38% of their mean size (0.11 eV without RPBE)"}, "reaction_energy_eV": {"rev-vdW-DF2": -0.44, "r²SCAN+rVV10": -0.51, "optB88-vdW": -0.3, "RPBE": -0.35, "range": "0.21 eV, 53% of their mean size (0.21 eV without RPBE)", "signs": "agree"}, "rates": {"about": "By transition-state theory, at kT/h over the highest in free energy of the top and the two sides, with no tunnelling, diffusion or count of equivalent paths. Where two fragments meet, a constant is per site, and is to be multiplied by both coverages. The adsorbate's atoms vibrate harmonically on a rigid slab, with imaginary modes and those under 50 cm⁻¹ raised to that, which understates the entropy of what is loosely bound.", "°C": [200, 300, 400], "forward": {"rev-vdW-DF2_zero_point_change_to_the_top_eV": -0.05, "rev-vdW-DF2_prefactor_over_the_top_at_300_°C_per_s": "6.1e+12", "log10_rate_constant_per_s": {"rev-vdW-DF2": [10.5, 10.9, 11.2], "r²SCAN+rVV10": [10.8, 11.2, 11.4], "optB88-vdW": [9.6, 10.2, 10.6], "RPBE": [10.2, 10.6, 11.0], "range": [1.2, 1.0, 0.8], "range_without_RPBE": [1.2, 1.0, 0.8]}}, "backward": {"rev-vdW-DF2_zero_point_change_to_the_top_eV": 0.02, "rev-vdW-DF2_prefactor_over_the_top_at_300_°C_per_s": "1.7e+12", "log10_rate_constant_per_s": {"rev-vdW-DF2": [4.4, 5.8, 6.7], "r²SCAN+rVV10": [4.0, 5.4, 6.4], "optB88-vdW": [5.0, 6.3, 7.2], "RPBE": [5.1, 6.3, 7.2], "range": [1.1, 0.9, 0.8], "range_without_RPBE": [1.0, 0.9, 0.8]}}}, "in_rev-vdW-DF2": {"apart": {"Si(CH3)2(OC(CF3)(CHC(CF3)(O)))*": "Si to 3 Ru; H to 1 Ru; O to 1 Ru; C to 1 Ru (×3); O to 2 Ru", "CH3*": "C to 3 Ru", "Si(CH3)(OC(CF3)(CHC(CF3)(O)))*": "Si to 3 Ru; C to 1 Ru (×3); O to 2 Ru"}, "along_the_path": {"before": {"eV_against_the_top_on_the_structures_mesh": -0.08, "parting_C1–Si5_Å": 1.94, "bonded": "C to 1 Ru (×3); Si to 2 Ru; C to 2 Ru; H to 1 Ru; O to 1 Ru"}, "top": {"eV_against_the_top_on_the_structures_mesh": 0.0, "parting_C1–Si5_Å": 2.21, "bonded": "C to 1 Ru (×3); Si to 2 Ru; C to 2 Ru; H to 1 Ru; O to 1 Ru"}, "after": {"eV_against_the_top_on_the_structures_mesh": -0.43, "parting_C1–Si5_Å": 3.13, "bonded": "C to 3 Ru; H to 1 Ru (×2); Si to 2 Ru; C to 1 Ru (×2); C to 2 Ru; O to 1 Ru"}}, "at_the_top": {"bonds_to_the_slab_Å": {"C1–Ru(s)": [2.29], "Si5–Ru(s)": [2.4, 2.45], "C11–Ru(s)": [2.17], "C12–Ru(s)": [2.28, 2.36], "H13–Ru(s)": [1.96], "C14–Ru(s)": [2.17], "O15–Ru(s)": [2.03]}, "own_bonds_Å": {"C1–Si5": 2.21, "Si5–C6": 1.87, "Si5–O10": 1.69, "O10–C11": 1.4, "C11–C12": 1.49, "C12–H13": 1.15, "C12–C14": 1.48, "C14–O15": 1.36, "C14–C16": 1.53, "C16–F17": 1.35, "C16–F18": 1.36, "C16–F19": 1.35, "C11–C20": 1.53, "C20–F21": 1.38, "C20–F22": 1.35, "C20–F23": 1.35}, "bader_charge_e": -0.81, "bader_charges_e": {"C1": -0.47, "Si5": 2.01, "C6": -0.72, "O10": -1.3, "C11": 0.43, "C12": -0.2, "C14": 0.53, "O15": -0.98, "C16": 1.75, "F17": -0.65, "F18": -0.63, "F19": -0.61, "C20": 1.7, "F21": -0.65, "F22": -0.64, "F23": -0.61}, "work_function_eV": {"clean": 5.29, "with_it": 5.28}, "d_band_centre_of_the_bonded_atoms_when_clean_eV": -1.46, "largest_move_of_a_slab_atom_Å": 0.13, "wavenumbers_cm-1": "119i 36 51 56 69 78 86 108 129 137 154 164 176 187 204 210 230 259 275 286 307 309 331 370 372 409 425 465 500 508 531 544 582 586 630 666 670 693 716 729 752 766 799 811 939 1020 1033 1057 1075 1087 1093 1111 1157 1165 1191 1212 1231 1263 1353 1378 1388 1396 2401 2793 2915 2926 3003 3006 3022", "structure_Å": "C1 0.00 0.00 2.31; H2 -0.29 -0.57 3.22; H3 0.80 0.70 2.59; H4 -0.93 0.57 2.11; Si5 0.99 -1.95 2.04; C6 2.30 -1.61 3.34; H7 1.84 -1.36 4.31; H8 2.91 -2.52 3.46; H9 2.97 -0.79 3.03; O10 -0.06 -2.99 2.86; C11 -1.18 -3.49 2.19; C12 -1.18 -4.94 1.83; H13 -2.24 -5.38 1.91; C14 -0.25 -6.06 2.08; O15 -0.80 -7.30 2.00; C16 0.84 -6.03 3.16; F17 1.76 -5.05 3.02; F18 1.53 -7.20 3.15; F19 0.29 -5.90 4.39; C20 -2.37 -3.07 3.05; F21 -3.59 -3.47 2.54; F22 -2.45 -1.72 3.18; F23 -2.31 -3.59 4.29; Ru(s) 0.18 -0.66 0.12; Ru(s) 1.58 -3.05 -0.01; Ru(s) -1.21 -3.05 0.07; Ru(s) -2.58 -5.40 -0.01; Ru(s) 0.19 -5.41 0.06; Ru(s) -1.17 -7.74 0.05"}}, "notes": ["Whatever has over nine atoms other than H is in a wider cell than the rest. Each energy is taken against its own cell's clean slab."], "run_times": ["a search for a fragment's poses with the learned potential PET-MAD (123 atoms): 1,026 s on 16 vCPUs (AMD EPYC).", "a search for a step's saddles with the learned potential PET-MAD (123 atoms): 1,272 s on 16 vCPUs (AMD EPYC).", "rev-vdW-DF2 search for a saddle and its ends in our DFT code, with the learned potential PET-MAD choosing the steps, 2 runs (123 atoms): 1,576 to 1,804 s each on 16 vCPUs (AMD EPYC, Intel Xeon).", "rev-vdW-DF2 relaxation of a slab in our DFT code (100 atoms): 82 s on 16 vCPUs (AMD EPYC).", "rev-vdW-DF2 single point on a slab in our DFT code, with a search for lower electronic states, 2 runs (100 atoms): 47 to 779 s each on 16 vCPUs (AMD EPYC).", "r²SCAN+rVV10 single point on a slab in our DFT code, with a search for lower electronic states, 2 runs (100 to 123 atoms): 266 to 416 s each on 16 vCPUs (AMD EPYC).", "optB88-vdW single point on a slab in our DFT code, with a search for lower electronic states, 2 runs (100 to 123 atoms): 78 to 154 s each on 16 vCPUs (AMD EPYC).", "RPBE single point on a slab in our DFT code, with a search for lower electronic states, 2 runs (100 to 123 atoms): 54 to 91 s each on 16 vCPUs (AMD EPYC).", "searches for saddles and their ends with a learned potential, and not DFT (123 atoms): 13 s on one shared H100.", "a run of our DFT code that needed more memory (123 atoms): 1,129 s on 16 vCPUs (Intel Xeon).", "rev-vdW-DF2 single point on a slab in our DFT code, with a search for lower electronic states (123 atoms): 921 s on 32 vCPUs (Intel Xeon).", "rev-vdW-DF2 force constants of an adsorbate by finite differences in our DFT code, 4 runs (123 atoms): 1,341 to 4,153 s each on 16 vCPUs (AMD EPYC, Intel Xeon)."]}